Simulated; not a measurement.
{"formula": "La2NiGe3", "space_group": "Fmmm", "property": "plasma frequency and Fermi velocity", "method": {"name": "r²SCAN", "program": "The DFT code and BoltzTraP2 26.3.1", "known_error": "In our tests on 28 metals, its plasma frequencies missed the measured ones by 13% in the median and were mostly too high, most of all in the magnets Fe and FeSn, at 1.7 and 2.6 times the measured."}, "notes": ["BoltzTraP2 interpolated the bands from 320 irreducible k-points. The sums over the Fermi surface are at 300 K, without spin–orbit coupling. The plasma frequency is Drude's, unscreened. All electrons are taken to have one mean free path λ, which isn't calculated. Correlations that make electrons heavier are left out."], "values": {"plasma_frequency_eV": 2.61, "rms_fermi_velocity_1e5_m_per_s": 3.35, "resistivity_times_mean_free_path_1e-16_ohm_m2": 25.0, "lowest_plasma_frequency_eV": 2.4, "highest_plasma_frequency_eV": 2.8, "resistivity_times_mean_free_path_along_best_axis_1e-16_ohm_m2": 21.4, "resistivity_times_mean_free_path_along_worst_axis_1e-16_ohm_m2": 30.8}, "structure": {"cell": {"a": 8.383, "b": 8.812, "c": 14.498}, "sites": [["La", "8f", 0.25, 0.25, 0.25], ["La", "8h", 0, 0.2453, 0], ["Ni", "8i", 0, 0, 0.3338], ["Ge", "8i", 0, 0, 0.1737], ["Ge", "16n", 0.2382, 0, 0.4133]], "relaxed_in": "r²SCAN", "starting_structure": "a calculated one from the Alexandria database"}, "ground_state": {"method": "r²SCAN", "program": "dft", "energy_above_hull_meV_per_atom": 0, "magnetic_order": "none"}, "notes_on_the_results": {"notes": ["The plasma frequency is 2.80 eV along a, 2.62 along c and 2.40 along b, with a root mean square of 2.61. On their own k-mesh, these sums have 0.52 states per eV and atom at the Fermi level.", "The resistivity times λ is 21.4 × 10⁻¹⁶ Ω m² along a, 24.5 along c and 30.8 along b, with a harmonic mean of 25.0."]}, "run_times": {"this_property": ["r²SCAN single point with band energies, 5 runs (12 atoms, 192 k-points): from 13 s (bands at 62 k-points) to 42 s (bands at 320 k-points) on 16 vCPUs (AMD EPYC), summing to 2.3 min.", "BoltzTraP2, band interpolation and Boltzmann transport, 3 runs (12 atoms): from 2 s (5 bands, 62 irreducible k-points) to 4 s (6 bands, 320 irreducible k-points) on 4 vCPUs (AMD EPYC), summing to 9 s.", "Together these used 38 vCPU-minutes."]}}